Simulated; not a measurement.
{"formula": "Mg5GaSn4", "space_group": "P4/mmm", "property": "plasma frequency and Fermi velocity", "method": {"name": "r²SCAN", "program": "The DFT code and BoltzTraP2 26.3.1", "known_error": "In our tests on 28 metals, its plasma frequencies missed the measured ones by 13% in the median and were mostly too high, most of all in the magnets Fe and FeSn, at 1.7 and 2.6 times the measured."}, "notes": ["BoltzTraP2 interpolated the bands from 11487 irreducible k-points. The sums over the Fermi surface are at 300 K, without spin–orbit coupling. The plasma frequency is Drude's, unscreened. All electrons are taken to have one mean free path λ, which isn't calculated. Correlations that make electrons heavier are left out.", "The remaining notes are on the crystal's structure and ground state.", "r²SCAN puts grey tin, the reference for Sn, about 0.1 eV per atom too far below white tin, the metal (against the real difference in Mehl et al., arXiv:2010.07168). So a metal's formation energy can be about 0.1 eV too high for each Sn atom, as our fit to measured intermetallics also finds, with a wide scatter. That changes its energy above the hull only where elemental Sn is a competing phase."], "caution": "The crystal's structure or ground state is in some doubt; see the notes after the results.", "values": {"plasma_frequency_eV": 9.09, "rms_fermi_velocity_1e5_m_per_s": 14.0, "resistivity_times_mean_free_path_1e-16_ohm_m2": 8.69, "lowest_plasma_frequency_eV": 6.39, "highest_plasma_frequency_eV": 10.18, "resistivity_times_mean_free_path_along_best_axis_1e-16_ohm_m2": 7.22, "resistivity_times_mean_free_path_along_worst_axis_1e-16_ohm_m2": 14.7}, "structure": {"cell": {"a": 3.272, "c": 21}, "sites": [["Mg", "1a", 0, 0, 0], ["Mg", "2g", 0, 0, 0.2062], ["Mg", "2g", 0, 0, 0.4149], ["Ga", "1d", 0.5, 0.5, 0.5], ["Sn", "2h", 0.5, 0.5, 0.103], ["Sn", "2h", 0.5, 0.5, 0.3096]], "relaxed_in": "r²SCAN", "starting_structure": "a calculated one from the Alexandria database"}, "ground_state": {"method": "r²SCAN", "program": "dft", "energy_above_hull_meV_per_atom": 115, "magnetic_order": "none"}, "notes_on_the_results": {"notes": ["The plasma frequency is 10.18 eV in the ab plane and 6.39 along c, with a root mean square of 9.09. On their own k-mesh, these sums have 0.36 states per eV and atom at the Fermi level.", "The resistivity times λ is 7.22 × 10⁻¹⁶ Ω m² in the ab plane and 14.7 along c, with a harmonic mean of 8.69.", "The remaining notes are on the crystal's structure and ground state.", "The crystal's relaxation moved far from the starting structure."]}, "run_times": {"this_property": ["r²SCAN single point with band energies (10 atoms, 196 k-points, bands at 56 k-points): 14 s on 4 vCPUs (AMD EPYC).", "r²SCAN single point with band energies, 19 runs (10 atoms, 196 k-points): from 9 s (bands at 108 k-points) to 85 s (bands at 1,530 k-points) on 16 vCPUs, summing to 9.2 min.", "BoltzTraP2, band interpolation and Boltzmann transport, 5 runs (10 atoms): from 15 s (10 bands, 56 irreducible k-points) to 29 s (11 bands, 1,530 irreducible k-points) on 4 vCPUs (AMD EPYC), summing to 1.7 min.", "BoltzTraP2, band interpolation and Boltzmann transport, 2 runs (10 atoms, 11 bands): 91 s (4,205 irreducible k-points) and 12 min (11,487 irreducible k-points) on 32 vCPUs (AMD EPYC).", "Together these used 9.8 vCPU-hours."]}}